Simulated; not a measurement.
{"formula": "CaSbO2I", "space_group": "P2_1/m", "property": "relaxed structure and formation energy", "method": {"name": "r²SCAN", "program": "our DFT code", "known_error": "On oxides and halides in our tests, it missed measured formation enthalpies by 0.07 eV per atom and volumes by 1% on average. Its competing phases and elements may have used any of our builds. Put on one zero, their energies agreed within 0.13 meV per atom in nine of ten, but about one magnetic run in fifty ended in another state."}, "notes": ["A learned potential took the relaxation's first steps, and DFT finished it. No distortion of lower symmetry was looked for, except any that an order of spins or orbitals brings, so the crystal may be unstable against one.", "The values with spin–orbit coupling rest on a further run, with no atom moved. All the others leave it out. In our tests on six compounds, our DFT code and VASP differed by 0.01 eV per atom on average in the coupling's effect on the formation energy.", "The hull is built from a list of measured and predicted phases of these elements, in the same method. Most of those were relaxed by a learned potential and then loosely by DFT, which in a few left the potential's cell as it was.", "A label such as O1 counts that element's sites, in the structure's order.", "The gap in r²SCAN is typically 20 to 30% too narrow, by our tests.", "With spin–orbit coupling a gap in r²SCAN is usually too narrow, so it needn't be nearer the real one than the gap without."], "values": {"formation_energy_eV_per_atom": -2.007, "energy_above_hull_meV_per_atom": 14, "cohesive_energy_eV_per_atom": 4.32, "band_gap_eV": 3.01, "gap_is_direct": false, "least_direct_gap_eV": 3.69, "density_g_per_cm3": 4.79, "volume_Å3_per_atom": 22.23, "magnetic_order": "none", "formation_energy_with_spin_orbit_eV_per_atom": -1.995, "band_gap_with_spin_orbit_eV": 2.9, "least_direct_gap_with_spin_orbit_eV": 3.6, "dimensions_of_bonding": 3, "is_polar": false, "nearest_neighbours_Å": {"Sb–O": 1.98, "Ca–O": 2.32, "Ca–I": 3.3}, "neighbours": {"Ca": "4 O (2 at 2.32, 1 at 2.41 and 1 at 2.55 Å) and 3 I (1 at 3.30 and 2 at 3.31 Å)", "Sb": "4 O (1 at 1.98, 1 at 2.10 and 2 at 2.22 Å), 2 Sb at 3.47 Å, 2 Ca at 3.55 Å and 2 I at 3.60 Å [1 more I at 3.71 Å]", "O1": "3 Sb (1 at 2.10 and 2 at 2.22 Å) and 1 Ca at 2.55 Å", "O2": "1 Sb at 1.98 Å and 3 Ca (2 at 2.32 and 1 at 2.41 Å)", "I": "3 Ca (1 at 3.30 and 2 at 3.31 Å) and 2 Sb at 3.60 Å"}, "shortest_distances_of_other_pairs_Å": {"Ca–Ca": 3.53}, "lowest_mixture_of_other_formulas": [{"formula": "Ca3Sb5O9I3", "space_group": "P-1", "share_of_atoms": 0.571, "formation_energy_eV_per_atom": -1.883, "structure_is_by_analogy": true}, {"formula": "Ca2Sb2O5", "space_group": "Pnma", "share_of_atoms": 0.257, "formation_energy_eV_per_atom": -2.322, "structure_is_by_analogy": true}, {"formula": "CaI2", "space_group": "P-3m1", "share_of_atoms": 0.171, "formation_energy_eV_per_atom": -1.866, "structure_is_from": "the Materials Project"}], "energy_above_that_mixture_meV_per_atom": -15}, "structure": {"cell": {"a": 7.303, "b": 4.116, "c": 7.626, "beta": 104.12}, "sites": [["Ca", "2e", 0.1588, 0.25, 0.4207], ["Sb", "2e", 0.1417, 0.25, 0.9054], ["O", "2e", 0.9728, 0.25, 0.0915], ["O", "2e", 0.9869, 0.25, 0.6527], ["I", "2e", 0.5607, 0.25, 0.2955]], "relaxed_in": "r²SCAN", "before_relaxation": {"source": "a calculated one from the Alexandria database", "space_group": "P2_1/m", "cell": {"a": 7.317, "b": 4.154, "c": 7.702, "beta": 104.08}, "sites": [["Ca", "2e", 0.1587, 0.25, 0.4208], ["Sb", "2e", 0.1431, 0.25, 0.9044], ["O", "2e", 0.9728, 0.25, 0.0923], ["O", "2e", 0.9862, 0.25, 0.6506], ["I", "2e", 0.5582, 0.25, 0.2936]]}}, "notes_on_the_results": {"notes": ["Through its 4 O and 3 I, Ca shares a face with 1 Sb, edges with 6 Ca and 2 Sb, and corners with 5 Sb. Through its 4 O and 2 I, Sb shares a face with 1 Ca, edges with 2 Ca and 4 Sb, and corners with 5 Ca.", "The formation energy is relative to fcc Ca, rhombohedral Sb, O₂ molecules and solid I₂.", "The crystal lies 14 meV per atom above another structure of this formula, one from OQMD in space group Cmcm. That structure has a formation energy of −2.021 eV per atom and 20.6 Å³ per atom, and is listed with 10 atoms in its primitive cell. On its own mesh of k-points, that structure's gap is 3.1 eV in r²SCAN.", "No moments survive from a start with parallel spins.", "The band gap is indirect, from a point near k = (0.33, 0, 0.33) to a point near k = (0.1, 0.36, 0.18). The least direct gap lies at a point near k = (0.26, 0.34, 0.17). Here k is in the reciprocal axes of the conventional cell."]}, "run_times": {"relaxation_and_ground_state": ["The learned potential PET-MAD, first guess at the structure, which DFT may not use (10 atoms): 15 s on 4 vCPUs (AMD EPYC).", "Our DFT code, r²SCAN single point, 3 runs (10 atoms): from 12 s (32 k-points) to 49 s (168 k-points) on 4 vCPUs (Intel Xeon), summing to 86 s.", "Our DFT code, r²SCAN relaxation (10 atoms, 48 k-points, 7 steps): 26 s on 4 vCPUs (Intel Xeon).", "Our DFT code, r²SCAN single point with band energies (10 atoms, 48 k-points, bands at 113 k-points): 19 s on 16 vCPUs (Intel Xeon).", "Our DFT code, r²SCAN single point with band energies, 3 runs (10 atoms, 48 k-points): from 17 s (bands at 15 k-points) to 28 s (bands at 67 k-points) on 4 vCPUs (Intel Xeon), summing to 65 s.", "Our DFT code, r²SCAN+SOC single point with band energies, 2 runs (10 atoms, 32 k-points): 13 s (with a search for the band edges over many further k-points) and 16 s (bands at 16 k-points) on 16 vCPUs (Intel Xeon).", "Together these used 26 vCPU-minutes."]}}